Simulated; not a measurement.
{"formula": "LaAlO3", "space_group": "R-3c", "property": "a dopant's or impurity's charge states, levels and formation energy", "of": {"defect": "Nb on Al's site"}, "series": ["Guests on Al's site in LaAlO3 (R-3c)", "Nb on Al's site in different crystals"], "results": {"r²SCAN": {"method": {"name": "r²SCAN supercell at one k-point, searched from several starting structures in PBEsol, corrected for its size, and set against HSE06's band edges, with the energies of the states that are stable or nearly so from a larger supercell of 200 atoms", "program": "VASP 6.6.1 for the supercells and the alignment of the band edges, and our DFT code for the host's permittivities, gap in HSE06 and competing phases, with our own scripts for the search, the relaxations and the size correction", "known_error": "As it's run here, against 33 measured levels of 4d and 5d metals on a site (21 in Si or Ge), this method was 0.18 eV off on average, or 14% of the gap (35% at worst), and mostly too high, where guessing mid-gap is 26% off. Any that it didn't find in the gap (5) count as at its edge. That passed our mark. The tests of the method as it's run here weren't blind: the calculation, and our rules for which values count, were refined after results on those cases had been seen, though nothing was fitted to them. Formation energies were checked only for 8 interstitial 3d metals in Si, and were 0.43 eV (16%) from measured ones on average, and mostly too low.", "formation_energies": "They are VASP's, all lowered by 0.06 eV, which is our DFT code's difference from it on single points at a charge of +2, each with its own elements. That is because VASP's PAW files here are lighter."}, "values": {"host_band_gap_in_HSE06_eV": 5.32, "stable_charges": [2, 1, 0, -1], "further_charges_may_be_stable": true, "transition_levels": [{"charges": "+2/+1", "above_valence_band_eV": 4.02, "below_conduction_band_eV": 1.3}, {"charges": "+1/0", "above_valence_band_eV": 4.51, "below_conduction_band_eV": 0.81}, {"charges": "0/-1", "above_valence_band_eV": 4.94, "below_conduction_band_eV": 0.38}], "formation_energy_with_fermi_level_at_valence_band_top_eV": {"+2": -6.25, "+1": -2.23, "0": 2.28, "-1": 7.22, "-2": 13.37}, "formation_energy_with_fermi_level_in_mid_gap_eV": -0.93, "growth_for_these_energies": {"favours_the_defect": "most", "chemical_potentials_from_elements_at_0_K_eV": {"Nb": -0.17, "Al": -2.05}, "in_equilibrium_with": ["solid LaNbO₃ (structure from our own calculations)"]}, "unpaired_electrons": {"+2": 0, "+1": 1, "0": 2, "-1": 3}, "capture_of_a_carrier": {"charge_before": 1, "captures": "hole", "zero_phonon_line_eV": 4.02, "relaxation_energy_eV": 0.95, "mean_phonon_energy_meV": 83, "huang_rhys_factor": 11.5, "classical_barrier_to_nonradiative_capture_eV": 2.48, "emission_peak_if_radiative_eV": 3.07, "emission_width_at_300_K_eV": 0.69}}, "bader_charges": {"method": "Bader's partition of r²SCAN's density in our DFT code, on VASP's structures and spins, in units of e. They are usually much smaller than formal charges.", "by_the_cell's_charge": {"+2": {"guest": 2.84, "atom_that_it_replaces": 2.6, "nearest_neighbours": [{"element": "O", "count": 6, "mean_charge": -1.41, "in_the_perfect_crystal": -1.58}]}, "+1": {"guest": 2.48, "atom_that_it_replaces": 2.6, "nearest_neighbours": [{"element": "O", "count": 6, "mean_charge": -1.45, "in_the_perfect_crystal": -1.58}]}, "0": {"guest": 2.12, "atom_that_it_replaces": 2.6, "nearest_neighbours": [{"element": "O", "count": 6, "mean_charge": -1.48, "in_the_perfect_crystal": -1.58}]}, "−1": {"guest": 1.78, "atom_that_it_replaces": 2.6, "nearest_neighbours": [{"element": "O", "count": 6, "mean_charge": -1.5, "in_the_perfect_crystal": -1.58}]}}}, "second_code": {"method": "Our DFT code repeated the stable states in r²SCAN as single points on VASP's structures and spins, with its own PAW files and its own energies of the elements. It then searched each for a lower electronic state, with the spin free and the atoms held. The structures, the band edges, any change in a larger supercell and any hydrogen-like estimate are taken from the first calculation, so those aren't checked.", "levels_above_valence_band": {"(+2/+1)": {"VASP_eV": 4.02, "dft_eV": 4.03, "difference_as_percent_of_the_gap": 0.2}, "(+1/0)": {"VASP_eV": 4.51, "dft_eV": 4.5, "difference_as_percent_of_the_gap": -0.1}, "(0/−1)": {"VASP_eV": 4.94, "dft_eV": 4.93, "difference_as_percent_of_the_gap": -0.3}}, "formation_energy_from_the_elements_in_mid_gap": {"VASP_eV": 1.0, "dft_eV": 0.94, "difference_as_percent": -6.2}, "search_by_charge": {"+2": "It found no state more than 0.05 eV lower.", "+1": "It found no state more than 0.05 eV lower.", "0": "It found no state more than 0.05 eV lower.", "−1": "It found no state more than 0.05 eV lower."}}, "g0w0": {"method": "Our DFT code ran G₀W₀ from r²SCAN, without spin–orbit coupling, on the host's own cell, with a k-mesh of 3×3×3, and on the defect's closed shells, with the supercell's 80 sites and one k-point. A closed shell's quasiparticle gives the level with the atoms held, and our own code corrects that for the cell's size, taking its charge as a point. VASP's energy of the relaxation that follows is added where an electron leaves, and subtracted where one arrives. A level that takes several electrons at once is the mean of its steps. These levels weren't converged in the cell's size or checked against measurements, and a d or f level can depend strongly on the functional from which G₀W₀ starts.", "host's_gap_eV": 5.89, "levels": {"(+2/+1)": {"r²SCAN's_level_as_percent_of_HSE06's_gap": 76, "G₀W₀'s_level_above_its_valence_band_eV": 4.17, "as_percent_of_its_gap": 71, "steps": [{"from_charge": 2, "to_charge": 1, "G₀W₀'s_level_with_the_atoms_held_eV": 5.1, "r²SCAN's_relaxation_energy_eV": 0.91, "change_in_a_larger_supercell_eV": -0.02}]}}}}, "HSE06": {"method": {"name": "HSE06 supercell at one k-point, with the atoms relaxed from where r²SCAN left them after a search in PBEsol, and corrected for its size, with r²SCAN's changes of energy in a larger supercell of 200 atoms", "program": "Our DFT code, after the semilocal runs in VASP 6.6.1, with our own scripts for the search, the relaxations and the size correction", "known_error": "As it's run here, against 33 measured levels of 4d and 5d metals on a site (21 in Si or Ge), this method was 0.12 eV off on average, or 10% of the gap (32% at worst), and mostly too high, where guessing mid-gap is 26% off. Any that it didn't find in the gap (6) count as at its edge. That passed our mark. The tests of the method as it's run here weren't blind: the calculation, and our rules for which values count, were refined after results on those cases had been seen, though nothing was fitted to them."}, "values": {"host_band_gap_eV": 5.48, "stable_charges": [2, 1, 0, -1], "transition_levels": [{"charges": "+2/+1", "above_valence_band_eV": 3.94, "below_conduction_band_eV": 1.54}, {"charges": "+1/0", "above_valence_band_eV": 4.49, "below_conduction_band_eV": 0.99}, {"charges": "0/-1", "above_valence_band_eV": 5.05, "below_conduction_band_eV": 0.43}], "capture_of_a_carrier": {"charge_before": 1, "captures": "hole", "zero_phonon_line_eV": 3.94, "relaxation_energy_eV": 1.03, "mean_phonon_energy_meV": 85, "huang_rhys_factor": 12.1, "classical_barrier_to_nonradiative_capture_eV": 2.05, "emission_peak_if_radiative_eV": 2.91, "emission_width_at_300_K_eV": 0.72}}}, "DD-RSH-CAM": {"method": {"name": "DD-RSH-CAM supercell at one k-point, with the atoms relaxed from where r²SCAN left them after a search in PBEsol, and corrected for its size, with r²SCAN's changes of energy in a larger supercell of 200 atoms", "program": "Our DFT code, after the semilocal runs in VASP 6.6.1, with our own scripts for the search, the relaxations and the size correction", "known_error": "As it's run here, against 31 measured levels of 4d and 5d metals on a site (21 in Si or Ge), this method was 0.17 eV off on average, or 13% of the gap (32% at worst), and mostly too high, where guessing mid-gap is 25% off. Any that it didn't find in the gap (6) count as at its edge. That passed our mark. It gave no value for 2 more. The tests of the method as it's run here weren't blind: the calculation, and our rules for which values count, were refined after results on those cases had been seen, though nothing was fitted to them."}, "values": {"host_band_gap_eV": 6.42, "stable_charges": [2, 1, 0, -1], "transition_levels": [{"charges": "+2/+1", "above_valence_band_eV": 4.56, "below_conduction_band_eV": 1.86}, {"charges": "+1/0", "above_valence_band_eV": 5.15, "below_conduction_band_eV": 1.26}, {"charges": "0/-1", "above_valence_band_eV": 5.78, "below_conduction_band_eV": 0.64}], "capture_of_a_carrier": {"charge_before": 1, "captures": "hole", "zero_phonon_line_eV": 4.56, "relaxation_energy_eV": 1.09, "mean_phonon_energy_meV": 88, "huang_rhys_factor": 12.4, "classical_barrier_to_nonradiative_capture_eV": 2.75, "emission_peak_if_radiative_eV": 3.47, "emission_width_at_300_K_eV": 0.75}}}}, "agreement": "The functionals r²SCAN, HSE06 and DD-RSH-CAM agree that this defect can turn positive (a donor level) or negative (an acceptor level), and that it is stable at a charge of +2, +1, 0 and −1. A level counts here however deep it is, and needn't dope the crystal. Further charges may be stable in r²SCAN. Of the levels that can be compared, (+2/+1) differs most: r²SCAN, HSE06 and DD-RSH-CAM put it 76%, 72% and 71% of the way up their gaps, and differ by 5% of the gap. These results aren't independent: the hybrids start from r²SCAN's structures and spins, or from each other's, and try no other charge, and r²SCAN takes HSE06's band edges.", "formation_energy_from_the_elements_in_mid_gap": {"about": "The guest comes from its element at 0 K, and any atom that it replaces returns to its own, so no compound limits their chemical potentials. The Fermi level is in the middle of HSE06's gap, and each method has its own lowest charge there. The elements have r²SCAN's structures and magnetic orders in each method, but for weak moments and moves worth under 0.05 eV, and any change that r²SCAN found in a larger supercell is added in each. Unless it's noted otherwise, the r²SCAN and rev-vdW-DF2 values are VASP's, shifted by our DFT code's difference from it on single points in r²SCAN. The HSE06 value comes from the same code and supercells as its levels, with no dispersion forces. The rev-vdW-DF2 value comes from single points in VASP on r²SCAN's structures and spins, at each charge within 0.5 eV of the lowest in r²SCAN. HSE06's and rev-vdW-DF2's formation energies haven't been checked against measurements. HSE06's value rests on elemental Nb, and a hybrid is poorly suited to a metal with partly filled d bands.", "r²SCAN": {"program": "VASP, shifted towards our DFT code", "charge": 2, "energy_eV": 0.94}, "HSE06": {"program": "our DFT code", "charge": 2, "energy_eV": 0.95, "by_charge_with_fermi_level_at_valence_band_top_eV": {"+2": -4.53, "+1": -0.59, "0": 3.9, "−1": 8.95}}, "rev-vdW-DF2": {"program": "VASP, shifted towards our DFT code", "charge": 2, "energy_eV": 1.16}, "agreement": {"on_the_sign": "they agree", "spread_eV": 0.22, "spread_as_percent_of_the_mean_size": 22}}, "explaining_quantities": {"about": "These are for the first supercell, and the charges that came out stable, except those whose energy is only an estimate. Each functional relaxes from the last one's structure, and stops once it's predicted to gain under 8 meV more (16 in r²SCAN, after its first step), so distances may be a few hundredths of an Å off its own minimum, or still the last one's. One k-point can split bonds that should be equal, by as much as 6% for a soft centre in a narrow gap, and so a splitting of that size doesn't show a real distortion. A guest's move off its site may be false too. Orbitals are Kohn–Sham ones at the supercell's one k-point, which misses the band edges, and count from that functional's own valence-band top with no correction for the cell's charge, so they aren't transition levels. The nearest atoms needn't all be bonded.", "host_band_edges_on_r²SCAN's_structure_with_the_mean_potentials_aligned": {"r²SCAN": {"valence_band_top_eV": 0.0, "conduction_band_bottom_eV": 4.39}, "HSE06": {"valence_band_top_eV": -0.78, "conduction_band_bottom_eV": 4.54}}, "host_static_permittivity_in_r²SCAN_principal_values": [26.1, 26.1, 29.2], "r²SCAN": {"moments_and_shares": "within VASP's atomic spheres", "nearest_atoms_of_the_replaced_atom_Å": {"O": [1.9, 1.9, 1.9, 1.9, 1.9, 1.9]}, "by_charge": {"+2": {"nearest_atoms_Å": {"O": [1.95, 1.95, 1.95, 1.95, 1.95, 1.95]}, "guest_off_its_site_Å": 0.0, "largest_move_of_a_host_atom_Å": 0.12, "the_cell's_moment_μB": 0, "highest_filled_orbital": {"eV": -0.1, "percent_on_the_guest": 0}, "lowest_empty_orbital": {"eV": 3.68, "percent_on_the_guest": 68}}, "+1": {"nearest_atoms_Å": {"O": [2.0, 2.0, 2.0, 2.0, 2.01, 2.01]}, "guest_off_its_site_Å": 0.0, "largest_move_of_a_host_atom_Å": 0.14, "the_cell's_moment_μB": 1, "moment_on_the_guest_μB": 0.65, "highest_filled_orbital": {"eV": 3.28, "percent_on_the_guest": 67}, "lowest_empty_orbital": {"eV": 3.99, "percent_on_the_guest": 66}}, "0": {"nearest_atoms_Å": {"O": [2.02, 2.02, 2.05, 2.05, 2.06, 2.06]}, "guest_off_its_site_Å": 0.0, "largest_move_of_a_host_atom_Å": 0.22, "the_cell's_moment_μB": 2, "moment_on_the_guest_μB": 1.22, "highest_filled_orbital": {"eV": 3.67, "percent_on_the_guest": 66}, "lowest_empty_orbital": {"eV": 4.3, "percent_on_the_guest": 61}}, "-1": {"nearest_atoms_Å": {"O": [2.08, 2.08, 2.09, 2.09, 2.09, 2.09]}, "guest_off_its_site_Å": 0.0, "largest_move_of_a_host_atom_Å": 0.23, "the_cell's_moment_μB": 3, "moment_on_the_guest_μB": 1.7, "highest_filled_orbital": {"eV": 3.94, "percent_on_the_guest": 63}, "lowest_empty_orbital": {"eV": 4.84, "percent_on_the_guest": 0}}}}, "HSE06": {"moments_and_shares": "Hirshfeld's and Voronoi's, in our DFT code", "nearest_atoms_of_the_replaced_atom_Å": {"O": [1.9, 1.9, 1.91, 1.91, 1.91, 1.91]}, "by_charge": {"+2": {"nearest_atoms_Å": {"O": [1.95, 1.95, 1.95, 1.95, 1.95, 1.95]}, "guest_off_its_site_Å": 0.0, "largest_move_of_a_host_atom_Å": 0.13, "the_cell's_moment_μB": 0, "highest_filled_orbital": {"eV": -0.11, "percent_on_the_guest": 0}, "lowest_empty_orbital": {"eV": 4.89, "percent_on_the_guest": 53}}, "+1": {"nearest_atoms_Å": {"O": [1.99, 1.99, 2.0, 2.0, 2.0, 2.01]}, "guest_off_its_site_Å": 0.0, "largest_move_of_a_host_atom_Å": 0.14, "the_cell's_moment_μB": 1, "moment_on_the_guest_μB": 0.66, "highest_filled_orbital": {"eV": 3.43, "percent_on_the_guest": 55}, "lowest_empty_orbital": {"eV": 5.31, "percent_on_the_guest": 53}}, "0": {"nearest_atoms_Å": {"O": [2.03, 2.03, 2.05, 2.05, 2.07, 2.07]}, "guest_off_its_site_Å": 0.0, "largest_move_of_a_host_atom_Å": 0.22, "the_cell's_moment_μB": 2, "moment_on_the_guest_μB": 1.29, "highest_filled_orbital": {"eV": 3.91, "percent_on_the_guest": 56}, "lowest_empty_orbital": {"eV": 5.68, "percent_on_the_guest": 49}}, "-1": {"nearest_atoms_Å": {"O": [2.1, 2.1, 2.1, 2.1, 2.1, 2.1]}, "guest_off_its_site_Å": 0.0, "largest_move_of_a_host_atom_Å": 0.24, "the_cell's_moment_μB": 3, "moment_on_the_guest_μB": 1.83, "highest_filled_orbital": {"eV": 4.35, "percent_on_the_guest": 54}, "lowest_empty_orbital": {"eV": 6.01, "percent_on_the_guest": 1}}}}, "DD-RSH-CAM": {"moments_and_shares": "Hirshfeld's and Voronoi's, in our DFT code", "nearest_atoms_of_the_replaced_atom_Å": {"O": [1.9, 1.9, 1.9, 1.9, 1.91, 1.91]}, "by_charge": {"+2": {"nearest_atoms_Å": {"O": [1.94, 1.94, 1.94, 1.94, 1.94, 1.94]}, "guest_off_its_site_Å": 0.0, "largest_move_of_a_host_atom_Å": 0.13, "the_cell's_moment_μB": 0, "highest_filled_orbital": {"eV": -0.11, "percent_on_the_guest": 0}, "lowest_empty_orbital": {"eV": 6.07, "percent_on_the_guest": 53}}, "+1": {"nearest_atoms_Å": {"O": [1.99, 1.99, 2.0, 2.0, 2.0, 2.0]}, "guest_off_its_site_Å": 0.0, "largest_move_of_a_host_atom_Å": 0.14, "the_cell's_moment_μB": 1, "moment_on_the_guest_μB": 0.69, "highest_filled_orbital": {"eV": 3.51, "percent_on_the_guest": 57}, "lowest_empty_orbital": {"eV": 6.5, "percent_on_the_guest": 54}}, "0": {"nearest_atoms_Å": {"O": [2.03, 2.03, 2.05, 2.05, 2.07, 2.07]}, "guest_off_its_site_Å": 0.0, "largest_move_of_a_host_atom_Å": 0.21, "the_cell's_moment_μB": 2, "moment_on_the_guest_μB": 1.34, "highest_filled_orbital": {"eV": 4.06, "percent_on_the_guest": 58}, "lowest_empty_orbital": {"eV": 6.91, "percent_on_the_guest": 35}}, "-1": {"nearest_atoms_Å": {"O": [2.1, 2.1, 2.11, 2.11, 2.11, 2.11]}, "guest_off_its_site_Å": 0.0, "largest_move_of_a_host_atom_Å": 0.25, "the_cell's_moment_μB": 3, "moment_on_the_guest_μB": 1.92, "highest_filled_orbital": {"eV": 4.54, "percent_on_the_guest": 57}, "lowest_empty_orbital": {"eV": 7.04, "percent_on_the_guest": 0}}}}}, "structure": {"host": {"relaxed_in": "r²SCAN", "relaxed_by": "our DFT code", "cell": {"a": 5.369, "c": 13.111}, "sites": [["La", "6a", 0, 0, 0.25], ["Al", "6b", 0, 0, 0], ["O", "18e", 0.47, 0, 0.25]], "starting_structure": "a measured one from the Crystallography Open Database"}, "defect_in_r²SCAN": {"supercell_vectors_Å": [[-5.369, 3.1, 8.74], [-5.369, -3.1, -8.74], [0.0, -6.199, 8.74]], "the_16_nearest_atoms_from_the_guest_by_charge_Å": {"+2": [["O", 1.47, 0.6, -1.13], ["O", -1.47, -0.6, 1.13], ["O", -1.27, 0.97, -1.12], ["O", 1.27, -0.97, 1.12], ["O", -0.21, -1.59, -1.11], ["O", 0.21, 1.59, 1.11], ["La", 0.0, 0.0, -3.38], ["La", 0.0, 0.0, 3.38], ["La", -2.79, -1.59, -1.13], ["La", -2.78, 1.62, 1.13], ["La", 2.79, 1.59, 1.13], ["La", 2.78, -1.62, -1.13], ["La", 0.01, 3.22, -1.13], ["La", -0.01, -3.22, 1.13], ["Al", 0.01, 3.13, 2.21], ["Al", -2.71, -1.56, 2.21]], "+1": [["O", -1.31, 1.04, -1.1], ["O", 1.31, -1.04, 1.1], ["O", -1.55, -0.59, 1.12], ["O", 1.55, 0.6, -1.12], ["O", -0.25, -1.66, -1.09], ["O", 0.25, 1.66, 1.1], ["La", 0.0, -0.01, -3.3], ["La", 0.0, 0.0, 3.3], ["La", -2.78, -1.59, -1.11], ["La", 2.78, 1.59, 1.11], ["La", 2.77, -1.61, -1.11], ["La", -2.77, 1.61, 1.11], ["La", 0.01, 3.21, -1.11], ["La", -0.01, -3.21, 1.11], ["Al", -2.72, -1.56, 2.2], ["Al", 2.71, -1.58, 2.2]], "0": [["O", 1.55, 0.58, -1.17], ["O", -1.55, -0.58, 1.17], ["O", 1.31, -1.12, 1.1], ["O", -1.31, 1.13, -1.1], ["O", -0.26, -1.69, -1.14], ["O", 0.25, 1.69, 1.14], ["La", 0.01, -0.01, -3.26], ["La", -0.02, 0.01, 3.26], ["La", -2.71, -1.56, -1.09], ["La", 2.72, 1.56, 1.09], ["La", 0.0, -3.18, 1.1], ["La", 0.0, 3.18, -1.1], ["La", -2.75, 1.61, 1.1], ["La", 2.75, -1.61, -1.1], ["Al", 2.71, -1.58, 2.2], ["Al", -2.72, -1.56, 2.21]], "-1": [["O", 1.61, 0.57, -1.2], ["O", -1.61, -0.57, 1.2], ["O", -1.33, 1.13, -1.15], ["O", 1.33, -1.13, 1.15], ["O", -0.3, -1.67, -1.21], ["O", 0.31, 1.67, 1.21], ["La", 0.0, -0.01, -3.23], ["La", -0.01, 0.01, 3.24], ["La", -2.7, -1.56, -1.08], ["La", 2.71, 1.56, 1.08], ["La", -2.71, 1.56, 1.08], ["La", 2.71, -1.57, -1.08], ["La", 0.0, 3.13, -1.09], ["La", 0.0, -3.13, 1.09], ["Al", -2.73, -1.56, 2.22], ["Al", 2.72, -1.58, 2.22]]}}}, "notes": {"on all the methods": ["Charges from +2 to −4 were calculated, in a supercell of 80 atoms whose images lie 10.7 Å apart. There, at one mean-value k-point, away from Γ, VASP relaxed 53 defect structures with PBEsol, and then, with r²SCAN, the best at each charge that the defect held. A relaxation stops, often at its first step in the second functional, once it is predicted to gain under 4 meV more in the first or 8 meV in the second (16 after its first step), and that gain is counted. One that runs out of steps may have up to 50 meV left. The size correction (after Kumagai and Oba) uses a static permittivity of 26 to 29 by axis. Of the structures in PBEsol, 24 began from random distortions, at charges of +2, +1, 0 and −1. Where PBEsol left other forms near the best there, the lowest few were relaxed in r²SCAN too. That stage found no clearly lower state that is counted. Since the first supercell's size can decide between close structures, one more of them, at a charge of 0, was relaxed in r²SCAN in a larger one too. No clearly lower state came of that.", "Only the nearest neighbours are listed, so longer bonds may be left out.", "Every value leaves out spin–orbit coupling, which in r²SCAN hardly changes the host's gap.", "The host was relaxed with its symmetry kept. On a coarser k-mesh that both codes took, VASP's gap with the supercell's PAW files differs from our DFT code's in HSE06 by +0.005 eV (+0.1%), and in DD-RSH-CAM by +0.012 eV (+0.2%).", "DD-RSH-CAM's share of exact exchange comes from the electronic permittivity in r²SCAN, and wasn't made self-consistent. Fitted to the screening in the random-phase approximation on r²SCAN's bands, its inverse range is 1.53 Å⁻¹.", "The search can still miss a lower structure. In 91 settled defects of a random sample, twelve further random starting structures at each charge that they held lowered the least energy at some Fermi level by over 0.1 eV in 11, in r²SCAN's first supercell. The median of those falls was 0.4 eV (17% of the gap), and the largest 1.9 eV. Counting unstable charges too, 27 of 424 states fell by over 0.1 eV. This record's values include no such further random structures.", "To scale any error here, 0.1 eV is 1.9% of this crystal's gap in HSE06. The tests and other runs of ours that the methods' notes cite mostly used earlier builds of the programs."], "on r²SCAN": ["Aligned by the mean electrostatic potential, HSE06's valence-band top lies 0.78 eV below r²SCAN's, and its conduction-band bottom 0.14 eV above r²SCAN's, whose gap is 4.39 eV with the supercell's settings. Unless it is said below, a deep level stays put while those edges move, so its depth changes by that edge's shift.", "With r²SCAN, VASP also relaxed the states that are stable or nearly so in a larger supercell, of 200 atoms whose images lie 14.2 Å apart, and corrected them likewise. That changed their energies by +0.02 eV at +2, 0.00 eV at +1, −0.04 eV at 0 and −0.06 eV at −1. The results include those changes, while the structures and the relaxation that follows a capture are the first cell's. Any other charge takes the change of the nearest one that was repeated. Counting from the valence-band top, the first cell alone gave (+2/+1) at 4.04 eV; (+1/0) at 4.55 eV; (0/−1) at 4.96 eV.", "At a charge of +2, it has 6 O at 1.95 Å, where Al had 6 O at 1.90 Å. At a charge of +1, with one unpaired electron and 77% of the atoms' spin on one Nb, it has 6 O at 2.00 Å, where Al had 6 O at 1.90 Å. At a charge of 0, with two unpaired electrons and 74% of the atoms' spin on one Nb, it has 6 O at 2.02 to 2.06 Å, where Al had 6 O at 1.90 Å. At a charge of −1, with three unpaired electrons and 70% of the atoms' spin on one Nb, it has 6 O at 2.09 Å, where Al had 6 O at 1.90 Å.", "At a charge of +1 the defect can capture a hole from the valence-band top, which frees 4.02 eV. The atoms then move, by 1.9 amu^½ Å in mass-weighted distance, and give 0.95 eV to phonons, so the emission peaks at 3.07 eV. Of that relaxation, 0.39 eV is the correction for the cell's size, mostly for the ions' polarisation beyond it. The motion and its forces are only those within the cell. By the forces that set off that motion, the phonons' mean energy is 83 meV, and so the Huang–Rhys factor is 11. That makes the band 0.66 eV wide at half its height in the cold, and 0.69 eV at 300 K. The two states' parabolas cross 2.5 eV up, which is the classical barrier to capture without light. Any error in HSE06's gap passes into these energies. Stiff modes rule the phonons' mean energy, so the Huang–Rhys factor is a lower bound. This isn't the light of a transition within Nb's own d or f shells, which wasn't calculated. The hole is taken from its band's edge, though by this method it first traps itself in this crystal, by 0.36 eV, which would lower the zero-phonon line by as much. In our tests of an earlier version of this method in GaN, emission peaks were 0.15 to 0.9 eV too low, or 4 to 26% of its gap.", "Where Nb has a partly filled d or f shell, its levels are less sure, since r²SCAN misplaces such a shell. At a charge of −2 a state with two unpaired electrons lay lowest in PBEsol, but had some of its charge in a band. So the one that was kept, with no unpaired electrons, may be an excited state, and that charge more stable than it seems. Much of the conduction-band bottom lies on La, whose 4f levels r²SCAN misplaces, so the defect's levels are less sure than usual.", "With the Fermi level at the valence-band top, the formation energy is 24.95 eV at a charge of −4. By these runs that charge is never stable, and in a larger cell the defect may not keep it.", "O₂ is taken as no richer than at 1000 K and 1 bar, and all else is at 0 K. With the Fermi level less than 3.13 eV above the valence-band top its energy is below zero, so it would form until it had pushed the Fermi level back.", "HSE06 often makes so wide a gap too narrow, by a few tenths of an eV or, in the widest, by over 2 eV, so levels may lie further from one edge or both than is given, and one just inside the true gap may be missed. The edges' error also passes into the formation energies of charged states, and of those with a shallow or localised carrier.", "The chemical potentials rest on energies at 0 K in r²SCAN, by our DFT code, of the elements, the host and any competing phases, each relaxed within its symmetry and searched for lower magnetic states in small cells. Those phases were picked from lists of known and predicted crystals by earlier calculations and learned potentials' estimates, so one may have been missed. Unmeasured cells that seem to be only the host with a little of the guest weren't counted.", "The formation energy depends only on the difference between the two chemical potentials, and other pairs may give the same.", "The potentials depend on a compound of which our lists have no measured structure. If it isn't really so stable, the defect would usually cost less."], "on HSE06": ["Our DFT code then relaxed the perfect cell and seven of the defect's structures in HSE06, on the same lattice. The perfect cell's atoms moved by up to 0.03 Å, which gained 0.03 eV, and the defect's structures were given the same moves beforehand. The valence-band top and the gap of 5.48 eV are HSE06's by our DFT code for the crystal's own cell, whose atoms were relaxed likewise, but on a k-mesh and with its symmetry kept. That widened the gap by 0.16 eV.", "At each structure's end our DFT code searched for a lower electronic state, with the net spin free. The atoms were held in that search, so it can miss a state that is lower only once they have moved. For the states that count it found none more than 0.03 eV lower.", "With r²SCAN, VASP also relaxed the states that are stable or nearly so in a larger supercell, of 200 atoms whose images lie 14.2 Å apart, and corrected them likewise. That changed their energies by +0.02 eV at +2, 0.00 eV at +1, −0.04 eV at 0 and −0.06 eV at −1. HSE06 wasn't run in that cell, and its energies at those charges are given the same changes. Any other charge takes the change of the nearest one that was repeated.", "As the Fermi level rises through the gap, the defect's charge goes from +2 to +1, then 0, then −1. (+2/+1) lies 3.94 eV above the valence-band top and 1.54 eV below the conduction-band bottom. (+1/0) lies 4.49 eV above the valence-band top and 0.99 eV below the conduction-band bottom. (0/−1) lies 5.05 eV above the valence-band top and 0.43 eV below the conduction-band bottom.", "Counting from the valence-band top, the study from r²SCAN's energies, in HSE06's gap of 5.32 eV on r²SCAN's structure, has (+2/+1) at 4.02 eV; (+1/0) at 4.51 eV; (0/−1) at 4.94 eV.", "At a charge of +2, it has 6 O at 1.95 Å, where Al had 6 O at 1.91 Å. At a charge of +1, with one unpaired electron and 66% of the atoms' spin on one Nb, it has 6 O at 2.00 Å, where Al had 6 O at 1.91 Å. At a charge of 0, with two unpaired electrons and 65% of the atoms' spin on one Nb, it has 6 O at 2.03 to 2.07 Å, where Al had 6 O at 1.91 Å. At a charge of −1, with three unpaired electrons and 61% of the atoms' spin on one Nb, it has 6 O at 2.10 Å, where Al had 6 O at 1.91 Å.", "The defect's own relaxation in HSE06 gained 0.02 eV at +2, 0.02 eV at +1, 0.01 eV at 0, 0.02 eV at −1, 0.06 eV at −2 and 0.18 eV at −4.", "At a charge of +1 the defect can capture a hole from the valence-band top, which frees 3.94 eV. The atoms then move, by 1.9 amu^½ Å in mass-weighted distance, and give 1.03 eV to phonons, so the emission peaks at 2.91 eV. Of that relaxation, 0.40 eV is the correction for the cell's size, mostly for the ions' polarisation beyond it. The motion and its forces are only those within the cell. By the forces that set off that motion, the phonons' mean energy is 85 meV, and so the Huang–Rhys factor is 12. That makes the band 0.70 eV wide at half its height in the cold, and 0.72 eV at 300 K. The two states' parabolas cross 2.1 eV up, which is the classical barrier to capture without light. Any error in HSE06's gap passes into these energies. Stiff modes rule the phonons' mean energy, so the Huang–Rhys factor is a lower bound. This isn't the light of a transition within Nb's own d or f shells, which wasn't calculated. This hybrid's light, as it's calculated here, wasn't checked against measurement.", "Where Nb has a partly filled d or f shell, its levels are less sure, since its starting structures and spins come from semilocal functionals, and a hybrid too can misplace such a shell. Much of the conduction-band bottom lies on La, whose 4f levels r²SCAN misplaces, so the defect's levels are less sure than usual.", "HSE06 often makes so wide a gap too narrow, by a few tenths of an eV or, in the widest, by over 2 eV, so levels may lie further from one edge or both than is given, and one just inside the true gap may be missed."], "on DD-RSH-CAM": ["Our DFT code then relaxed the perfect cell and seven of the defect's structures in DD-RSH-CAM, on the same lattice. The perfect cell's atoms moved by up to 0.02 Å, which gained 0.02 eV, and the defect's structures were given the same moves beforehand. The valence-band top and the gap of 6.42 eV are DD-RSH-CAM's by our DFT code for the crystal's own cell, whose atoms were relaxed likewise, but on a k-mesh and with its symmetry kept. That widened the gap by 0.10 eV. DD-RSH-CAM's share of exact exchange falls from 100% at short range to 23% at long range, which is the inverse of the crystal's electronic permittivity, and is half way between at 0.3 Å.", "At each structure's end our DFT code searched for a lower electronic state, with the net spin free. The atoms were held in that search, so it can miss a state that is lower only once they have moved. At a charge of −2 it found a state 0.09 eV lower, with a net moment of 2.0 μB, which isn't counted, since a carrier is in a band or a wide orbital there, which gains too much by exchange with itself in so small a cell. At a charge of −4 it found a state 0.03 eV lower, with a net moment of 0.0 μB, which isn't counted, since a carrier is in a band or a wide orbital there, which gains too much by exchange with itself in so small a cell.", "With r²SCAN, VASP also relaxed the states that are stable or nearly so in a larger supercell, of 200 atoms whose images lie 14.2 Å apart, and corrected them likewise. That changed their energies by +0.02 eV at +2, 0.00 eV at +1, −0.04 eV at 0 and −0.06 eV at −1. DD-RSH-CAM wasn't run in that cell, and its energies at those charges are given the same changes. Any other charge takes the change of the nearest one that was repeated.", "As the Fermi level rises through the gap, the defect's charge goes from +2 to +1, then 0, then −1. (+2/+1) lies 4.56 eV above the valence-band top and 1.86 eV below the conduction-band bottom. (+1/0) lies 5.15 eV above the valence-band top and 1.26 eV below the conduction-band bottom. (0/−1) lies 5.78 eV above the valence-band top and 0.64 eV below the conduction-band bottom.", "Counting from the valence-band top, the study from r²SCAN's energies, in HSE06's gap of 5.3 eV, has (+2/+1) at 4.02 eV; (+1/0) at 4.51 eV; (0/−1) at 4.94 eV. That puts (+2/+1) 1.30 eV, (+1/0) 0.81 eV and (0/−1) 0.38 eV below HSE06's conduction-band bottom.", "At a charge of +2, it has 6 O at 1.94 Å, where Al had 6 O at 1.90 Å. At a charge of +1, with one unpaired electron and 68% of the atoms' spin on one Nb, it has 6 O at 2.00 Å, where Al had 6 O at 1.90 Å. At a charge of 0, with two unpaired electrons and 67% of the atoms' spin on one Nb, it has 6 O at 2.03 to 2.07 Å, where Al had 6 O at 1.90 Å. At a charge of −1, with three unpaired electrons and 64% of the atoms' spin on one Nb, it has 6 O at 2.11 Å, where Al had 6 O at 1.90 Å.", "The defect's own relaxation in DD-RSH-CAM gained 0.04 eV at +2, 0.02 eV at +1, 0.02 eV at 0, 0.05 eV at −1, 0.07 eV at −2 and 0.05 eV at −4.", "At a charge of +1 the defect can capture a hole from the valence-band top, which frees 4.56 eV. The atoms then move, by 1.8 amu^½ Å in mass-weighted distance, and give 1.09 eV to phonons, so the emission peaks at 3.47 eV. Of that relaxation, 0.42 eV is the correction for the cell's size, mostly for the ions' polarisation beyond it. The motion and its forces are only those within the cell. By the forces that set off that motion, the phonons' mean energy is 88 meV, and so the Huang–Rhys factor is 12. That makes the band 0.73 eV wide at half its height in the cold, and 0.75 eV at 300 K. The two states' parabolas cross 2.8 eV up, which is the classical barrier to capture without light. Any error in DD-RSH-CAM's gap passes into these energies. Stiff modes rule the phonons' mean energy, so the Huang–Rhys factor is a lower bound. This isn't the light of a transition within Nb's own d or f shells, which wasn't calculated. This hybrid's light, as it's calculated here, wasn't checked against measurement.", "Where Nb has a partly filled d or f shell, its levels are less sure, since its starting structures and spins come from semilocal functionals, and a hybrid too can misplace such a shell. Much of the conduction-band bottom lies on La, whose 4f levels r²SCAN misplaces, so the defect's levels are less sure than usual.", "In our tests on oxides of Zn, Cd or main-group metals, DD-RSH-CAM's gap was usually wider than the measured one, in nine of them by 0.7 eV on average. So this gap may be too wide, and levels may lie nearer one edge or both than is given."]}, "run_times": ["HSE06 single point, with a search for lower states, in our DFT code, 2 runs (80 atoms): 107 to 240 s each on 8 vCPUs (AMD EPYC).", "HSE06 relaxation, with a search for lower states, in our DFT code, 9 runs (80 atoms): 300 to 3,986 s each on 8 vCPUs (AMD EPYC, Intel Xeon).", "HSE06 band edges of the host in our DFT code (10 atoms): 9 s on 16 vCPUs (AMD EPYC).", "HSE06 relaxation of the host's own cell in our DFT code (10 atoms): 35 s on 8 vCPUs (Intel Xeon).", "HSE06 band edges of the host in our DFT code (10 atoms): 36 s on 8 vCPUs (Intel Xeon).", "DD-RSH-CAM single point, with a search for lower states, in our DFT code, 2 runs (80 atoms): 156 to 349 s each on 8 vCPUs (AMD EPYC).", "DD-RSH-CAM relaxation, with a search for lower states, in our DFT code, 8 runs (80 atoms): 354 to 6,573 s each on 8 vCPUs (AMD EPYC, Intel Xeon).", "DD-RSH-CAM band edges of the host in our DFT code (10 atoms): 19 s on 16 vCPUs (AMD EPYC).", "DD-RSH-CAM relaxation of the host's own cell in our DFT code (10 atoms): 54 s on 8 vCPUs (Intel Xeon).", "DD-RSH-CAM band edges of the host in our DFT code (10 atoms): 38 s on 8 vCPUs (AMD EPYC).", "HSE06 single point of a reference in our DFT code, 2 runs (1 atoms): 11 to 20 s each on 8 vCPUs (AMD EPYC).", "r²SCAN single point, with a search for lower states, in our DFT code, 5 runs (80 atoms): 42 to 442 s each on 8 vCPUs (AMD EPYC, Intel Xeon).", "r²SCAN single point of a reference in our DFT code, 2 runs (1 atoms): 3 to 5 s each on 8 vCPUs (AMD EPYC).", "G₀W₀ of the host in our DFT code (10 atoms): 23 s on 16 vCPUs (Intel Xeon).", "G₀W₀ of a doped supercell in our DFT code (80 atoms): 131 s on 16 vCPUs (Intel Xeon)."]}